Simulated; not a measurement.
{"formula": "Zr3PbC2", "space_group": "P6_3/mmc", "property": "relaxed structure and formation energy", "method": {"name": "r²SCAN", "program": "dft", "known_error": "On alloys and other crystals with few anions or none in our tests, it missed measured formation enthalpies by 0.05 eV per atom and volumes by 1.5% on average. Its competing phases and elements may have used any of our builds. Put on one zero, their energies agreed within 0.13 meV per atom in nine of ten, but about one magnetic run in fifty ended in another state."}, "notes": ["A learned potential took the relaxation's first steps, and DFT finished it. No distortion of lower symmetry was looked for, except any that an order of spins or orbitals brings, so the crystal may be unstable against one.", "The values with spin–orbit coupling rest on a further run, with no atom moved. All the others leave it out.", "The hull is built from a list of measured and predicted phases of these elements, in the same method. Most of those were relaxed by a learned potential and then loosely by DFT, which in a few left the potential's cell as it was.", "In our tests the cohesive energies of 22 transition metals missed by 0.4 eV per atom on average, and a compound carries its elements' errors in proportion.", "Without spin–orbit coupling, which lowers free atoms of Tl, Pb, Bi and Po, the cohesive energy is too high.", "The states at the Fermi level are averaged over about 0.1 eV.", "A label such as Zr1 counts that element's sites, in the structure's order.", "The formation energy is relative to ω-Zr (lower in r²SCAN than its usual form), fcc Pb and graphite.", "Our list of phases has no other structure of this formula, so none was compared."], "structure": {"cell": {"a": 3.391, "c": 20.223}, "sites": [["Zr", "2a", 0, 0, 0], ["Zr", "4f", "1/3", "2/3", 0.1259], ["Pb", "2b", 0, 0, 0.25], ["C", "4f", "1/3", "2/3", 0.5694]], "relaxed_in": "r²SCAN", "before_relaxation": {"source": "a calculated one from the Open Quantum Materials Database", "space_group": "P6_3/mmc", "cell": {"a": 3.4, "c": 20.32}, "sites": [["Zr", "2a", 0, 0, 0], ["Zr", "4f", "1/3", "2/3", 0.1254], ["Pb", "2b", 0, 0, 0.25], ["C", "4f", "1/3", "2/3", 0.5689]]}}, "values": {"formation_energy_eV_per_atom": -0.896, "energy_above_hull_meV_per_atom": 0, "cohesive_energy_eV_per_atom": 6.75, "band_gap_eV": 0.0, "states_at_fermi_level_per_eV_per_atom": 0.28, "unenhanced_sommerfeld_coefficient_mJ_per_K2_per_mol_of_atoms": 0.65, "density_g_per_cm3": 8.33, "volume_Å3_per_atom": 16.78, "magnetic_order": "none", "formation_energy_with_spin_orbit_eV_per_atom": -0.901, "band_gap_with_spin_orbit_eV": 0.0, "states_at_fermi_level_with_spin_orbit_per_eV_per_atom": 0.28, "dimensions_of_bonding": 3, "is_polar": false, "nearest_neighbours_Å": {"Zr–C": 2.27, "Zr–Pb": 3.18}, "neighbours": {"Zr1": "6 C at 2.41 Å and 12 Zr (6 at 3.21 and 6 at 3.39 Å) [ZrC₆ octahedron]", "Zr2": "3 C at 2.27 Å, 3 Pb at 3.18 Å and 9 Zr (3 at 3.21 and 6 at 3.39 Å)", "Pb": "6 Zr at 3.18 Å and 6 Pb at 3.39 Å [anticuboctahedron]", "C": "6 Zr (3 at 2.27 and 3 at 2.41 Å) [CZr₆ octahedron, angles 87 to 97°]"}, "lowest_mixture_of_other_formulas": [{"formula": "Zr4PbC3", "space_group": "P6_3/mmc", "share_of_atoms": 0.667, "formation_energy_eV_per_atom": -0.922, "structure_is_from": "OQMD"}, {"formula": "Zr2PbC", "space_group": "P6_3/mmc", "share_of_atoms": 0.333, "formation_energy_eV_per_atom": -0.795, "structure_is_from": "the Materials Project"}], "energy_above_that_mixture_meV_per_atom": -17}, "notes_on_the_results": {"notes": ["Through its 6 C, Zr1 shares edges with 12 Zr, and corners with 6 Zr (Zr–C–Zr 175°). Through its 3 C, Zr2 shares edges with 3 Zr, and corners with 9 Zr (Zr–C–Zr 97 to 175°). That count leaves out Pb.", "The relaxed crystal is itself among the listed phases, one from OQMD.", "No lower state came from starting with parallel spins.", "Its electrons could fill whole bands, but these overlap the next by at least 1.28 eV."]}, "run_times": {"relaxation_and_ground_state": ["The learned potential PET-MAD, first guess at the structure, which DFT may not use (12 atoms): 15 s on 4 vCPUs (Intel Xeon).", "r²SCAN single point, 5 runs (12 atoms): from 5 s (242 k-points, light settings) to 28 s (242 k-points, spin-polarised, light settings) on 4 vCPUs, summing to 55 s.", "r²SCAN relaxation, 2 runs (12 atoms): 10 s (242 k-points, 5 steps) and 12 s (675 k-points, 4 steps) on 16 vCPUs (Intel Xeon).", "r²SCAN single point with band energies (12 atoms, 288 k-points, bands at 135 k-points): 14 s on 16 vCPUs (Intel Xeon).", "r²SCAN single point with density of states (12 atoms, 162 k-points, 1,296-point k-mesh for the density of states): 15 s on 16 vCPUs (Intel Xeon).", "r²SCAN+SOC single point with density of states (12 atoms, 162 k-points, 1,296-point k-mesh for the density of states): 47 s on 16 vCPUs (Intel Xeon).", "Together these used 31 vCPU-minutes."]}}